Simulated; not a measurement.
{"formula": "Sc6Al2CO", "space_group": "Fm-3m", "property": "plasma frequency and Fermi velocity", "method": {"name": "r²SCAN", "program": "The DFT code and BoltzTraP2 26.3.1", "known_error": "In our tests on 28 metals, its plasma frequencies missed the measured ones by 13% in the median and were mostly too high, most of all in the magnets Fe and FeSn, at 1.7 and 2.6 times the measured."}, "notes": ["BoltzTraP2 interpolated the bands from 56 irreducible k-points. The sums over the Fermi surface are at 300 K, without spin–orbit coupling. The plasma frequency is Drude's, unscreened. All electrons are taken to have one mean free path λ, which isn't calculated. Correlations that make electrons heavier are left out."], "structure": {"cell": {"a": 8.868}, "sites": [["Sc", "24e", 0.2491, 0, 0], ["Al", "8c", 0.25, 0.25, 0.25], ["C", "4a", 0, 0, 0], ["O", "4b", 0.5, 0.5, 0.5]], "relaxed_in": "r²SCAN", "starting_structure": "a calculated one from the Alexandria database"}, "values": {"plasma_frequency_eV": 3.04, "rms_fermi_velocity_1e5_m_per_s": 3.53, "resistivity_times_mean_free_path_1e-16_ohm_m2": 19.3}, "ground_state": {"method": "r²SCAN", "program": "dft", "energy_above_hull_meV_per_atom": 0, "magnetic_order": "none"}, "notes_on_the_results": {"notes": ["On their own k-mesh, these sums have 0.50 states per eV and atom at the Fermi level."]}, "run_times": {"this_property": ["r²SCAN single point with band energies, 2 runs (10 atoms, 7×7×7 k-mesh): 8 s (bands at 22 k-points) and 10 s (bands at 56 k-points) on 4 vCPUs (AMD EPYC).", "r²SCAN single point with band energies (10 atoms, 7×7×7 k-mesh, bands at 320 k-points): 11 s on 16 vCPUs (AMD EPYC).", "BoltzTraP2, band interpolation and Boltzmann transport, 2 runs (10 atoms, 5 bands): 3 s (22 irreducible k-points) and 4 s (56 irreducible k-points) on 4 vCPUs (AMD EPYC).", "Together these used 4.6 vCPU-minutes."]}}